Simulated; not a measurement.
{"material": "amorphous C₆₇H₃₃ at 2.654 g/cm³", "family": "covalent amorphous films", "design": {"base": "C", "second": "H", "second_percent": 33, "third": null, "third_percent": 0, "fourth": null, "fourth_percent": 0, "packing": 98}, "nominal_atomic_percent": {"C": 67.0, "H": 33.0}, "method": "Learned potentials (NEPs) cooled 6 melts of about 129 atoms (starting temperature 4000 K) at 8.8 to 140 K/ps, at the design's density. Of several coolings of each, the amorphous one of lowest energy was annealed by the learned potential PET-MAD. The amorphous ones were 6 from NEP89. r²SCAN+rVV10 then relaxed each glass's atoms at 0 K. Springs hindered gas molecules from forming while it was hot, and where there is Si they also hinder any O from bonding to C or H. The density is an input. So fast a quench leaves far more dangling bonds than a real film has, and the composition may really crystallise or unmix. VASP then calculated the cells in r²SCAN+rVV10 at one k-point, without spin. A cell counts as relaxed if no force is over 0.15 eV/Å. A learned potential proposes how the ions follow a strain or a field, and directions in which it slides are pinned. That can leave one cell's modulus a fifth too high. The moduli are Voigt's averages, an upper bound. Neighbours are counted within 0.4 Å of the sum of their covalent radii but not across four-membered rings, and their means are over the atoms other than hydrogen. The mean bond length averages each kind of bond's median, and leaves out bonds to hydrogen. The formation energy is from the elements' crystals and molecules, whose runs had their own cutoff and k-meshes, with no correction. The electrons' responses are plain r²SCAN's. The spectrum is of independent electrons on a finer mesh, with the empty bands raised by HSE06's shift. The index is at 633 nm, from ε∞ in a finite field, with that spectrum's dispersion. A defect's absorption can pull a cell's index below √ε∞.", "check_against_measurements": {"summary": "Against measurements on deposited films, at their measured densities, this method's mean error, and its root-mean-square error in a change, were: Young's modulus 15% high and 31% (9 cases, and 4 with no value); index 31% high and 76% (10 cases, and 7 with no value); dielectric constant κ 4% low and 23% (13 cases, and 1 with no value). Over amorphous materials of all sorts, they were 1% high and 2% for 50 bond lengths, and 1% high and 13% for 53 coordination numbers. The index did no better than predicting no change. No formation energy or thermal conductivity was compared.", "properties": {"Young's modulus": {"bar": "missed, with an error in a change of 31%, against a bar of 22% and 143% for predicting no change", "least_change_taken_as_resolved": "37%"}, "dielectric constant κ": {"bar": "missed, with an error in a change of 23%, against a bar of 15% and 40% for predicting no change", "least_change_taken_as_resolved": "27%"}, "mean bond length": {"bar": "missed, with an error in a change of 2.7% among films, against a bar of 2% and 22% for predicting no change", "least_change_taken_as_resolved": "4%"}, "mean coordination number": {"bar": "missed, with an error in a change of 13% (15% among films), against a bar of 10% and 69% for predicting no change", "least_change_taken_as_resolved": "17%"}}, "failed": {"refractive index": "an error in a change of 76%, against a bar of 3.5% and 18% for predicting no change"}}, "density_g_per_cm3": {"mean": 2.654, "standard_error": 0.0, "cells": 6}, "youngs_modulus_gpa": {"mean": 486.52, "standard_error": 6.83, "cells": 6}, "mean_coordination": {"mean": 3.762, "standard_error": 0.018, "cells": 6}, "mean_bond_length_angstrom": {"mean": 1.511, "standard_error": 0.004, "cells": 6}, "formation_energy_ev_per_atom": {"mean": 0.326, "standard_error": 0.007, "cells": 6}, "pressure_gpa": {"mean": 23.046, "standard_error": 1.571, "cells": 6}, "reuss_lower_bound_on_youngs_modulus_gpa": 470.46, "neighbours": {"C": {"C": {"number": 3.269, "median_distance_angstrom": 1.511}, "H": {"number": 0.492, "median_distance_angstrom": 1.078}}, "H": {"C": {"number": 1.0, "median_distance_angstrom": 1.078}}}, "notes_on_the_results": {"remarks": ["Cell 1 gave no response to a field. Its gap in r²SCAN is under 0.25 eV, which is too narrow for a finite field.", "Cell 2 gave no response to a field. Its ε∞ was very uneven or far too large, as a level in the gap can make it, and is left out.", "Cell 3 gave no response to a field. Its ε∞ was very uneven or far too large, as a level in the gap can make it, and is left out.", "Cell 4 gave no response to a field. Its gap in r²SCAN is under 0.25 eV, which is too narrow for a finite field.", "HSE06's highest filled and lowest empty levels at Γ, which may be a defect's, lie 0.46, 0.96, 0.46, 0.50 eV apart in the cells. It puts the six levels on each side of the gap 0.80 eV further apart, on average, than r²SCAN does."]}, "run_times": ["melt and quenches on learned NEPs in LAMMPS, and an anneal on PET-MAD-S 1.6, 6 runs (128 to 132 atoms): 4,743 to 6,124 s each on 4 vCPUs (Intel Xeon).", "r²SCAN+rVV10 relaxation in VASP, 6 runs (128 to 132 atoms): 309 to 1,400 s each on 16 vCPUs (AMD EPYC, Intel Xeon).", "r²SCAN response to a field in VASP, with no result, 2 runs: 52 to 75 s each on 16 vCPUs (AMD EPYC, Intel Xeon).", "r²SCAN+rVV10 elastic constants in VASP, 6 runs (128 to 132 atoms): 468 to 2,536 s each on 16 vCPUs (AMD EPYC, Intel Xeon).", "HSE06 levels in VASP, 4 runs (128 to 132 atoms): 53 to 348 s each on 16 vCPUs (AMD EPYC, Intel Xeon).", "r²SCAN optical spectrum in VASP, 4 runs (128 to 132 atoms): 260 to 953 s each on 16 vCPUs (AMD EPYC, Intel Xeon).", "r²SCAN response to a field in VASP, 2 runs (128 to 132 atoms): 627 to 1,078 s each on 16 vCPUs (AMD EPYC, Intel Xeon).", "r²SCAN+rVV10 force constants in VASP, 2 runs (128 to 132 atoms): 474 to 501 s each on 16 vCPUs (AMD EPYC, Intel Xeon)."]}